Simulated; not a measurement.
{"formula": "Mg3HgTe4", "space_group": "P-43m", "property": "relaxed structure and formation energy", "method": {"name": "r²SCAN+rVV10", "program": "dft", "known_error": "On compounds with a large volume per atom in our tests, it missed measured formation enthalpies by 0.06 eV per atom and volumes by 1.7% on average. Its competing phases and elements may have used one too. Put on one zero, their energies agreed within 0.13 meV per atom in nine of ten, but about one magnetic run in fifty ended in another state."}, "notes": ["A learned potential took the relaxation's first steps, and DFT finished it. No distortion of lower symmetry was looked for, except any that an order of spins or orbitals brings, so the crystal may be unstable against one.", "The values with spin–orbit coupling rest on a further run, with no atom moved. All the others leave it out.", "The hull is built from a list of measured and predicted phases of these elements, in the same method. Most of those were relaxed by a learned potential and then loosely by DFT, which in a few left the potential's cell as it was.", "The formation energy is relative to hcp Mg, solid Hg and trigonal Te.", "Our list of phases has no other structure of this formula, so none was compared.", "The gap in r²SCAN+rVV10 is typically 20 to 30% too narrow, by our tests.", "With spin–orbit coupling a gap in r²SCAN+rVV10 is usually too narrow, so it needn't be nearer the real one than the gap without."], "values": {"formation_energy_eV_per_atom": -0.802, "energy_above_hull_meV_per_atom": 10, "cohesive_energy_eV_per_atom": 2.83, "band_gap_eV": 1.56, "gap_is_direct": true, "least_direct_gap_eV": 1.56, "density_g_per_cm3": 4.83, "volume_Å3_per_atom": 33.68, "magnetic_order": "none", "formation_energy_with_spin_orbit_eV_per_atom": -0.799, "band_gap_with_spin_orbit_eV": 1.32, "least_direct_gap_with_spin_orbit_eV": 1.32, "dimensions_of_bonding": 3, "is_polar": false, "nearest_neighbours_Å": {"Mg–Te": 2.78, "Hg–Te": 2.84}, "neighbours": {"Mg": "4 Te at 2.78 Å [MgTe₄ tetrahedron]", "Hg": "4 Te at 2.84 Å [HgTe₄ tetrahedron]", "Te": "3 Mg at 2.78 Å and 1 Hg at 2.84 Å"}, "lowest_mixture_of_other_formulas": [{"formula": "MgTe", "space_group": "P6_3mc", "share_of_atoms": 0.75, "formation_energy_eV_per_atom": -1.029, "structure_is_from": "the Materials Project"}, {"formula": "HgTe", "space_group": "F-43m", "share_of_atoms": 0.25, "formation_energy_eV_per_atom": -0.161, "structure_is_from": "the Materials Project"}], "energy_above_that_mixture_meV_per_atom": 10}, "structure": {"cell": {"a": 6.459}, "sites": [["Mg", "3c", 0, 0.5, 0.5], ["Hg", "1a", 0, 0, 0], ["Te", "4e", 0.2538, 0.2538, 0.2538]], "relaxed_in": "r²SCAN+rVV10", "before_relaxation": {"source": "a calculated one, made by putting other elements into a structure from the Materials Project or the Crystallography Open Database and relaxing it with the learned potential PET-OMat", "space_group": "P-43m", "cell": {"a": 6.55}, "sites": [["Mg", "3c", 0, 0.5, 0.5], ["Hg", "1a", 0, 0, 0], ["Te", "4e", 0.2543, 0.2543, 0.2543]]}}, "notes_on_the_results": {"notes": ["Through its 4 Te, Mg shares corners with 8 Mg (Mg–Te–Mg 110°) and 4 Hg. Through its 4 Te, Hg shares corners with 12 Mg.", "The relaxed crystal is itself among the listed phases, one from Alexandria.", "No moments survive from a start with parallel spins.", "The band gap is direct, at Γ."]}, "run_times": {"relaxation_and_ground_state": ["The learned potential PET-MAD, first guess at the structure, which DFT may not use (8 atoms): 11 s on 4 vCPUs (AMD EPYC).", "r²SCAN+rVV10 single point, 3 runs (8 atoms): from 5 s (128 k-points) to 8 s (32 k-points, spin-polarised) on 4 vCPUs, summing to 19 s.", "r²SCAN+rVV10 relaxation (8 atoms, 32 k-points, 4 steps): 8 s on 4 vCPUs (Intel Xeon 6975P-C).", "r²SCAN+rVV10 single point with band energies, 2 runs (8 atoms, 32 k-points): 5 s (bands at 4 k-points) and 9 s (bands at 19 k-points) on 4 vCPUs.", "r²SCAN+rVV10+SOC single point with band energies (8 atoms, 3×3×3 k-mesh, bands at 8 k-points): 10 s on 4 vCPUs (AMD EPYC 9R45).", "r²SCAN+rVV10+SOC single point with band energies (8 atoms, 3×3×3 k-mesh, with a search for the band edges over many further k-points): 5 s on 16 vCPUs (AMD EPYC).", "Together these used 5.5 vCPU-minutes."]}}